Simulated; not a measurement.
{"material": "amorphous SiO₂/largely crystalline HfO₂ with an oxide layer of 50% Sn and 50% Sr", "family": "dipole layers between amorphous silica and largely crystalline hafnia", "design": {"dopant": "Sr", "codopant": "Sn", "share": 50}, "added_cations_1e14_per_cm2": {"Sn": 3.63, "Sr": 3.63}, "method": "Learned potentials made this structure. NEP89 quenched the two films, and PET-MAD relaxed them, and then, with every mass set to 25 u, melted the middle of the stack at 5000 K, held it at 3200 K for 4.5 ps, cooled it to 1400 K in 9 ps and then to 100 K, and relaxed it. r²SCAN at 500 eV (PAW, Γ point, dipole correction) then relaxed it for up to 12 steps, towards 0.12 eV/Å. Atoms tagged 0 stayed where the potentials put them, and those tagged 2 moved as one body. The undoped stacks' and crystalline oxides' values were calculated beforehand in the DFT code, with the same PAW files. A threshold shift is the vacuum step of a blank, which is the same stack with a layer of HfO₂, less this stack's.", "check_against_measurements": "This method missed its check: for six elements, differences between mean shifts were 0.32 V off, where 0.25 was allowed and predicting no change gives 0.44. That supports a large change's direction, and not its size. The other quantities are unchecked. No measured shift was compared for Sn. Measured with Sr alone, in other stacks: the most negative of five caps of unknown dose (Kirsch et al., Applied Physics Letters, 2008), whose shifts were 0.25 to 0.6 V in size (Sivasubramani et al., VLSI Symposium 2007).", "limits": "There is no silicon channel, gate metal or fixed charge, and the layer was put at the interface by hand. The potentials have no explicit long-range electrostatics. PET-MAD's energies favour large dipoles more than r²SCAN's do, so it probably exaggerates differences between layers. The slab's free faces can set its gap. The melt's height is fixed by an assumed volume for each oxide, which the added thickness mostly repeats.", "note": "This is one small glass. Its step scatters from glass to glass by 0.6 to 1.2 V, depending on the layer, so only the mean of many is a prediction. A state's shares are as the DFT code divides it among the atoms, and another division would give other shares.", "zero_of_the_shifts": "The blank only adds HfO₂ to HfO₂, which should shift nothing, yet its vacuum step lies 0.26 ± 0.05 V from that of the stack with no layer, for an unknown cause. So the zero of these shifts is unsure by about that much, and those from the blank were mostly more negative than the measured ones.", "threshold_shift_of_all_cells_V": {"mean": -0.624, "standard_error": 0.077, "cells": 123, "mean_from_the_stack_with_no_layer": -0.378}, "r2SCAN": {"vacuum_step_hafnia_less_silica_eV": -1.646, "slab_gap_eV": 3.066, "highest_filled_state_shares": {"Si": 0.01, "O": 0.96, "Hf": 0.01, "Sr": 0.01, "Sn": 0.01}, "lowest_empty_state_shares": {"Si": 0.03, "O": 0.59, "Hf": 0.03, "Sr": 0.02, "Sn": 0.33}, "threshold_shift_V": 0.03, "largest_force_left_eV_per_angstrom": 0.302, "dopants": {"Sn": {"effective_coordination_number": 4.66, "oxygen_bond_angstrom": 2.004, "share_of_its_oxygens_on_Si": 0.29, "share_of_its_oxygens_on_Hf": 0.53}, "Sr": {"effective_coordination_number": 5.08, "oxygen_bond_angstrom": 2.546, "share_of_its_oxygens_on_Si": 0.58, "share_of_its_oxygens_on_Hf": 0.32}}, "Si_O_Si_bridges": 43, "oxygens_on_one_Si": 11, "O_O_bonds": 0}, "structure_from_the_learned_potentials": {"cell_angstrom": [10.5, 10.5, 29.0], "elements": "Si O Si O O O O O O Si O O O O Si Si O Si O Si O O O O Si O Si Si O O Si O O Si Si Si O O O Si O Si O O O Si Si Si Si O O O O O O O O O O O Si Si O O Si O O Si O O O O Hf O O O O O O O O O O O Hf Hf Hf O Hf O O O O O Hf Hf O O Hf O Hf O O O Hf O O O O Hf Hf O O Hf O O O O Hf Hf O O Hf Hf O O Hf O O Hf O O O Hf Hf O O O Hf O Hf O Hf O Sr O O Sn Sr O O Sn O O O Sn Sr O Sn O O O O Sr", "tags": "11101010110010101110000110000110000010011010110111100110111000100001110011112122211211121222111221212222121122212221211121121112211112211221222211111111111111111111", "positions_angstrom": [[4.792, 9.58, 11.074], [10.069, 1.231, 10.03], [2.679, 8.026, 12.658], [9.895, 1.526, 6.107], [4.488, 3.234, 10.232], [2.95, 8.216, 5.385], [3.93, 9.066, 12.403], [3.954, 6.67, 8.81], [7.865, 5.043, 12.755], [8.858, 2.123, 10.679], [7.539, 0.433, 5.339], [5.524, 9.154, 5.31], [1.501, 7.732, 11.584], [8.316, 4.594, 7.751], [7.776, 10.063, 11.581], [4.426, 3.384, 8.633], [3.709, 2.019, 12.457], [7.321, 4.134, 8.928], [1.788, 2.335, 10.672], [0.412, 2.685, 6.65], [1.203, 8.597, 7.296], [1.874, 0.763, 8.275], [1.94, 2.366, 6.234], [7.584, 5.198, 10.186], [8.756, 4.968, 11.394], [10.326, 4.081, 6.085], [7.068, 9.426, 5.78], [8.041, 10.284, 8.38], [0.317, 2.795, 8.279], [5.51, 8.28, 10.122], [2.122, 2.456, 12.35], [9.375, 7.399, 7.331], [2.1, 6.208, 6.879], [9.219, 7.242, 5.713], [4.06, 9.236, 6.04], [2.875, 1.327, 7.085], [2.133, 3.961, 13.051], [3.12, 4.274, 8.305], [8.546, 5.795, 5.388], [6.258, 6.619, 16.695], [6.225, 9.765, 12.06], [1.636, 7.568, 6.107], [8.685, 9.18, 12.515], [5.764, 4.244, 8.28], [7.706, 2.74, 9.668], [4.86, 2.072, 11.338], [8.265, 1.59, 6.216], [4.237, 8.28, 9.049], [0.618, 6.917, 10.521], [6.209, 2.646, 11.97], [7.736, 10.02, 9.923], [0.289, 7.352, 5.18], [3.415, 0.221, 6.041], [9.45, 3.501, 11.316], [3.384, 9.229, 10.011], [9.588, 9.929, 8.044], [9.945, 6.042, 11.237], [4.891, 0.663, 10.562], [8.272, 1.137, 11.818], [7.849, 1.303, 7.794], [10.303, 8.498, 8.094], [2.657, 5.803, 8.354], [1.538, 5.994, 9.526], [7.112, 9.356, 7.412], [8.732, 4.411, 6.207], [4.313, 8.902, 7.591], [8.168, 8.371, 5.179], [0.978, 1.746, 9.36], [1.296, 1.454, 13.26], [10.413, 8.043, 9.618], [4.19, 2.051, 7.73], [7.878, 3.098, 5.714], [4.073, 9.918, 18.278], [7.579, 5.8, 19.964], [2.363, 5.732, 18.27], [0.741, 8.381, 19.865], [0.736, 4.207, 23.82], [4.158, 0.751, 20.113], [4.237, 4.208, 23.82], [0.737, 9.456, 23.821], [9.489, 1.798, 21.811], [2.421, 0.607, 18.116], [4.428, 3.096, 19.065], [7.737, 9.455, 23.82], [7.763, 9.689, 18.331], [2.445, 8.39, 15.894], [5.916, 7.097, 19.674], [4.238, 9.456, 23.82], [2.534, 7.192, 19.697], [5.988, 9.773, 22.001], [5.986, 1.8, 21.811], [9.488, 9.773, 22.0], [9.601, 5.799, 18.327], [7.658, 8.356, 19.939], [0.691, 4.56, 18.726], [2.486, 8.306, 23.391], [4.234, 7.016, 23.758], [9.615, 3.308, 18.114], [9.488, 3.056, 23.393], [2.072, 3.21, 17.957], [4.238, 5.641, 22.29], [7.74, 4.207, 23.821], [7.74, 7.014, 23.761], [4.239, 1.766, 23.768], [9.461, 7.298, 19.692], [2.487, 4.525, 22.002], [4.34, 8.438, 19.618], [0.916, 9.67, 16.259], [9.488, 4.52, 21.998], [5.988, 3.056, 23.394], [9.488, 8.305, 23.392], [7.768, 0.584, 20.084], [0.738, 7.014, 23.765], [4.239, 0.394, 22.295], [2.482, 7.052, 21.807], [4.226, 5.971, 20.234], [0.738, 1.765, 23.766], [5.227, 5.877, 17.841], [7.968, 4.48, 18.363], [0.63, 9.77, 18.319], [2.489, 1.803, 21.812], [5.914, 0.236, 18.312], [9.459, 1.954, 19.725], [2.488, 3.058, 23.395], [0.726, 3.149, 20.134], [9.469, 8.566, 18.088], [2.448, 1.962, 19.647], [5.989, 4.524, 22.002], [5.988, 7.049, 21.809], [6.099, 1.889, 19.561], [0.775, 5.915, 20.236], [7.727, 3.142, 19.998], [7.032, 2.642, 17.676], [7.739, 0.391, 22.293], [0.737, 5.643, 22.291], [2.4, 8.467, 18.015], [4.05, 9.547, 16.241], [7.738, 1.764, 23.763], [0.739, 0.393, 22.294], [7.65, 10.234, 16.286], [7.74, 5.64, 22.291], [9.491, 7.049, 21.809], [5.988, 8.306, 23.391], [2.489, 9.777, 22.003], [1.726, 1.898, 15.756], [6.936, 2.206, 14.834], [1.953, 8.676, 13.944], [8.202, 1.66, 16.317], [10.297, 10.228, 13.918], [9.895, 1.796, 15.434], [5.699, 7.11, 15.315], [6.7, 3.624, 13.589], [3.638, 3.815, 15.786], [9.419, 0.618, 18.147], [2.59, 6.436, 15.527], [3.33, 5.118, 14.227], [6.008, 9.357, 14.595], [7.407, 5.474, 16.691], [3.788, 4.429, 17.675], [5.154, 4.792, 13.472], [0.742, 0.631, 20.058], [3.44, 6.597, 12.808], [6.564, 7.902, 17.735], [5.328, 5.95, 11.306]]}, "structure_after_r2SCAN": {"cell_angstrom": [10.5, 10.5, 29.0], "elements": "Si O Si O O O O O O Si O O O O Si Si O Si O Si O O O O Si O Si Si O O Si O O Si Si Si O O O Si O Si O O O Si Si Si Si O O O O O O O O O O O Si Si O O Si O O Si O O O O Hf O O O O O O O O O O O Hf Hf Hf O Hf O O O O O Hf Hf O O Hf O Hf O O O Hf O O O O Hf Hf O O Hf O O O O Hf Hf O O Hf Hf O O Hf O O Hf O O O Hf Hf O O O Hf O Hf O Hf O Sr O O Sn Sr O O Sn O O O Sn Sr O Sn O O O O Sr", "tags": "11101010110010101110000110000110000010011010110111100110111000100001110011112122211211121222111221212222121122212221211121121112211112211221222211111111111111111111", "positions_angstrom": [[4.768, 9.575, 11.014], [10.056, 1.23, 10.033], [2.657, 7.978, 12.545], [9.895, 1.526, 6.107], [4.494, 3.166, 10.209], [2.95, 8.216, 5.385], [3.944, 9.004, 12.358], [3.954, 6.67, 8.81], [7.856, 5.105, 12.776], [8.827, 2.071, 10.715], [7.539, 0.433, 5.339], [5.524, 9.154, 5.31], [1.462, 7.695, 11.511], [8.316, 4.594, 7.751], [7.744, 9.958, 11.523], [4.426, 3.384, 8.633], [3.701, 1.96, 12.416], [7.306, 4.14, 8.939], [1.801, 2.322, 10.594], [0.412, 2.685, 6.65], [1.203, 8.597, 7.296], [1.874, 0.763, 8.275], [1.94, 2.366, 6.234], [7.579, 5.185, 10.221], [8.749, 4.918, 11.407], [10.326, 4.081, 6.085], [7.068, 9.426, 5.78], [8.041, 10.284, 8.38], [0.317, 2.795, 8.279], [5.532, 8.33, 10.057], [2.108, 2.375, 12.243], [9.375, 7.399, 7.331], [2.1, 6.208, 6.879], [9.219, 7.242, 5.713], [4.06, 9.236, 6.04], [2.875, 1.327, 7.085], [2.037, 3.844, 12.986], [3.12, 4.274, 8.305], [8.546, 5.795, 5.388], [5.779, 6.441, 16.402], [6.203, 9.652, 12.056], [1.636, 7.568, 6.107], [8.638, 8.895, 12.259], [5.764, 4.244, 8.28], [7.718, 2.739, 9.688], [4.876, 2.054, 11.314], [8.265, 1.59, 6.216], [4.234, 8.248, 9.03], [0.573, 6.876, 10.466], [6.242, 2.533, 11.99], [7.666, 10.033, 9.893], [0.289, 7.352, 5.18], [3.415, 0.221, 6.041], [9.372, 3.423, 11.453], [3.376, 9.202, 9.997], [9.588, 9.929, 8.044], [9.943, 5.974, 11.211], [4.93, 0.635, 10.549], [8.309, 0.998, 11.834], [7.849, 1.303, 7.794], [10.303, 8.498, 8.094], [2.657, 5.803, 8.354], [1.484, 5.973, 9.471], [7.112, 9.356, 7.412], [8.732, 4.411, 6.207], [4.313, 8.902, 7.591], [8.168, 8.371, 5.179], [0.958, 1.727, 9.329], [1.261, 1.317, 13.073], [10.372, 8.041, 9.614], [4.19, 2.051, 7.73], [7.878, 3.098, 5.714], [3.536, 9.72, 18.114], [7.07, 5.564, 19.65], [1.841, 5.559, 17.945], [0.209, 8.123, 19.562], [0.193, 3.943, 23.522], [3.574, 0.511, 19.831], [3.694, 3.943, 23.522], [0.194, 9.192, 23.523], [8.946, 1.534, 21.513], [1.864, 0.404, 17.812], [3.961, 2.874, 18.844], [7.194, 9.191, 23.522], [7.246, 9.498, 18.068], [2.037, 8.129, 15.704], [5.418, 6.878, 19.398], [3.696, 9.192, 23.522], [2.015, 6.956, 19.43], [5.445, 9.509, 21.703], [5.443, 1.536, 21.513], [8.946, 9.509, 21.702], [9.056, 5.56, 18.002], [7.118, 8.128, 19.687], [0.168, 4.348, 18.379], [1.944, 8.041, 23.093], [3.691, 6.752, 23.46], [9.072, 3.07, 17.717], [8.945, 2.792, 23.095], [1.633, 3.04, 17.7], [3.695, 5.377, 21.992], [7.197, 3.942, 23.523], [7.197, 6.75, 23.463], [3.696, 1.502, 23.47], [8.91, 7.048, 19.397], [1.944, 4.261, 21.704], [3.85, 8.187, 19.395], [0.377, 9.163, 16.003], [8.946, 4.256, 21.7], [5.445, 2.792, 23.096], [8.946, 8.041, 23.094], [7.275, 0.363, 19.8], [0.195, 6.75, 23.467], [3.696, 0.13, 21.997], [1.939, 6.787, 21.509], [3.686, 5.681, 19.908], [0.196, 1.501, 23.468], [4.83, 5.668, 17.599], [7.411, 4.265, 18.017], [0.128, 9.497, 18.012], [1.946, 1.539, 21.515], [5.394, -0.0, 18.088], [8.936, 1.755, 19.463], [1.945, 2.794, 23.097], [0.161, 2.936, 19.788], [8.923, 8.35, 17.843], [1.884, 1.718, 19.362], [5.446, 4.259, 21.705], [5.446, 6.785, 21.511], [5.62, 1.691, 19.264], [0.24, 5.655, 19.92], [7.248, 2.955, 19.733], [6.585, 2.374, 17.45], [7.196, 0.127, 21.995], [0.194, 5.379, 21.993], [1.953, 8.274, 17.819], [3.571, 9.415, 16.103], [7.195, 1.5, 23.465], [0.196, 0.129, 21.996], [7.233, 10.137, 16.09], [7.197, 5.376, 21.993], [8.948, 6.784, 21.511], [5.445, 8.042, 23.093], [1.946, 9.513, 21.706], [1.579, 1.868, 15.452], [6.934, 2.202, 14.732], [1.905, 8.677, 13.788], [8.07, 1.469, 16.181], [10.21, 10.067, 13.63], [9.764, 1.441, 15.27], [5.145, 7.012, 15.074], [6.65, 3.635, 13.542], [3.439, 3.741, 15.637], [8.96, 0.407, 17.899], [2.163, 6.224, 15.228], [3.238, 5.056, 14.059], [5.444, 9.516, 14.584], [6.902, 5.271, 16.288], [3.349, 4.264, 17.534], [5.111, 4.774, 13.392], [0.228, 0.394, 19.795], [3.426, 6.565, 12.694], [6.111, 7.709, 17.429], [5.915, 6.668, 11.963]]}, "run_times": ["melt and quench of 2 cells with the learned potential PET-MAD, 64 runs (164 atoms): 2,154 to 6,388 s each on 4 vCPUs (AMD EPYC, Intel Xeon).", "r²SCAN relaxation, 127 runs (164 atoms): 113 to 1,072 s each on 16 vCPUs (AMD EPYC, Intel Xeon).", "HSE06 single point, 3 runs (164 atoms): 432 to 1,224 s each on 16 vCPUs (AMD EPYC, Intel Xeon)."]}